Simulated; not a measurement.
{"formula": "Li2SO4·H2O", "space_group": "P2_1", "property": "relaxed structure and ground state", "method": {"name": "LAK", "program": "VASP 6.6.1", "in_general": "The crystal is relaxed with density functional theory in VASP, a plane-wave PAW code, using LAK, a meta-GGA functional, with spin. DFT starts from a learned potential's guess (PET-MAD or PET-OMat) where that lies near the starting structure, and from the starting structure too where the guess goes far. A few collinear magnetic orders are tried wherever a moment survives, and the relaxation keeps the starting symmetry unless such an order lowers it. All this is at 0 K, for perfectly ordered crystals, without zero-point energy, spin–orbit coupling, a Hubbard U or long-range dispersion forces. VASP gives the energies, forces and stresses, and our own optimiser moves the atoms and the cell, with the stress corrected for the finite cutoff."}, "values": {"volume_Å3_per_atom": 10.05, "density_g_per_cm3": 2.11, "formation_energy_eV_per_atom": -1.769, "band_gap_eV": 6.27, "least_direct_gap_eV": 6.27, "magnetic_order": "none"}, "structure": {"cell": {"a": 5.417, "b": 4.803, "c": 8.081, "beta": 106.99}, "sites": [["Li", "2a", 0.0561, 0, 0.3953], ["Li", "2a", 0.194, 0.5073, 0.0072], ["H", "2a", 0.4712, 0.9121, 0.3116], ["H", "2a", 0.4974, 0.6508, 0.5495], ["S", "2a", 0.2122, 0.0088, 0.7929], ["O", "2a", 0.0617, 0.121, 0.6221], ["O", "2a", 0.1086, 0.1277, 0.9285], ["O", "2a", 0.1815, 0.7015, 0.7906], ["O", "2a", 0.4126, 0.978, 0.4073], ["O", "2a", 0.4851, 0.0854, 0.8268]], "relaxed_in": "LAK", "starting_structure": "a measured one from the Crystallography Open Database", "before_relaxation": {"space_group": "P2_1", "cell": {"a": 5.454, "b": 4.857, "c": 8.173, "beta": 107.37}, "sites": [["Li", "2a", 0.0609, 0, 0.3943], ["Li", "2a", 0.1967, 0.5103, 0.0062], ["H", "2a", 0.4673, 0.9042, 0.3082], ["H", "2a", 0.4955, 0.643, 0.5634], ["S", "2a", 0.2076, 0.0134, 0.7922], ["O", "2a", 0.0662, 0.1273, 0.6217], ["O", "2a", 0.1003, 0.1364, 0.9217], ["O", "2a", 0.169, 0.7148, 0.7896], ["O", "2a", 0.4127, 0.9854, 0.397], ["O", "2a", 0.478, 0.0844, 0.8297]]}}, "measured": ["Measured at an unlisted temperature: a = 5.454 Å, b = 4.857 Å, c = 8.173 Å and β = 107.37° (Smith et al., The Journal of Chemical Physics, 1968; COD 1008190). The relaxed volume is 2.7% smaller. In the measured cell, the relaxed fractional coordinates put every atom within 0.13 Å of its measured place."], "notes_on_the_results": {"notes": ["Relaxed Li₂SO₄·H₂O: space group P2_1, 20 atoms in the primitive cell, 10.05 Å³ per atom, 2.11 g/cm³", "Neighbours: Li1 and Li2 have 4 O at 1.90 to 1.97 Å [LiO₄ tetrahedron, angles 102 to 120°]. H1 and H2 have 1 O at 0.97 Å, and face 1 O at 1.92 to 1.98 Å (O–H···O 146 to 157°). S has 4 O (1 at 1.47 and 3 at 1.48 Å). O1, O2 and O3 have 1 S at 1.48 Å and 2 Li at 1.91 to 1.97 Å. O4 has 2 H at 0.97 Å (108° apart) and 1 Li at 1.91 Å. O5 has 1 S at 1.47 Å and 1 Li at 1.90 Å. The shortest Li–Li distance is 3.10 Å.", "Formation energy: −1.769 eV per atom, from bcc Li (space group Im-3m), H₂ molecules, orthorhombic S₈ (space group Fddd) and O₂ molecules.", "Magnetism: no moments survive from a start with parallel spins.", "Band gap (LAK): 6.27 eV, direct, at Γ. The valence bands are as high at a point near k = (0, 0.25, 0), to within 0.01 eV. Here k is in the reciprocal axes of the conventional cell."]}, "run_times": {"this_calculation": ["VASP, LAK single point (20 atoms, 24 k-points, spin-polarised, light settings): 4.5 min on 4 vCPUs (AMD EPYC).", "VASP, LAK single point (20 atoms, 96 k-points): 2.6 min on 16 vCPUs (Intel Xeon).", "The learned potential PET-OMat, finite-difference Hessian to precondition DFT's relaxation (20 atoms): 18 s on 4 vCPUs (AMD EPYC).", "VASP, LAK relaxation (20 atoms, 24 k-points, 7 steps): 7.5 min on 16 vCPUs (AMD EPYC).", "VASP, LAK single point with band energies (20 atoms, 48 k-points, bands at 157 k-points): 7.4 min on 16 vCPUs (Intel Xeon).", "Together these used 5.0 vCPU-hours."]}}